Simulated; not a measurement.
{"formula": "Cs2MgZnAs2", "space_group": "Ibam", "property": "relaxed structure and formation energy", "method": {"name": "r²SCAN+rVV10", "program": "dft"}, "notes": ["A learned potential took the relaxation's first steps, and DFT finished it. No distortion of lower symmetry was looked for, except any that an order of spins or orbitals brings, so the crystal may be unstable against one.", "The hull is built from a list of measured and predicted phases of these elements, in the same method. Most of those were relaxed by a learned potential and then loosely by DFT, which in a few left the potential's cell as it was.", "The formation energy is relative to bcc Cs, hcp Mg, hcp Zn and grey As.", "Our list of phases has no other structure of this formula, so none was compared."], "caution": "Some of these results are doubtful; see the notes after them.", "values": {"formation_energy_eV_per_atom": -0.703, "energy_above_hull_meV_per_atom": 14, "cohesive_energy_eV_per_atom": 2.57, "band_gap_eV": 0.92, "gap_is_direct": false, "least_direct_gap_eV": 0.96, "density_g_per_cm3": 4.85, "volume_Å3_per_atom": 28.84, "magnetic_order": "none", "dimensions_of_bonding": 3, "is_polar": false, "nearest_neighbours_Å": {"Zn–As": 2.62, "Mg–As": 2.7, "Cs–As": 3.48}, "neighbours": {"Cs": "5 As (4 at 3.48 to 3.64 and 1 at 4.12 Å), 2 Zn at 3.77 Å, 2 Mg at 3.79 Å and 4 Cs (2 at 4.03 and 2 at 4.05 Å) [1 more As at 4.46 Å]", "Mg": "4 As at 2.70 Å and 2 Zn at 3.17 Å [MgAs₄ tetrahedron, angles 105 to 116°]", "Zn": "4 As at 2.62 Å, 2 Mg at 3.17 Å and 2 Zn at 3.19 Å [ZnAs₄ tetrahedron, angles 105 to 114°]", "As": "2 Zn at 2.62 Å, 2 Mg at 2.70 Å and 5 Cs (4 at 3.48 to 3.64 and 1 at 4.12 Å)"}, "shortest_distances_of_other_pairs_Å": {"Mg–Mg": 3.19}, "lowest_mixture_of_other_formulas": [{"formula": "CsMgAs", "space_group": "P4/nmm", "share_of_atoms": 0.5, "formation_energy_eV_per_atom": -0.858, "structure_is_by_analogy": true}, {"formula": "CsZnAs", "space_group": "P-6m2", "share_of_atoms": 0.5, "formation_energy_eV_per_atom": -0.576, "structure_is_by_analogy": true}], "energy_above_that_mixture_meV_per_atom": 14}, "structure": {"cell": {"a": 6.332, "b": 17.154, "c": 6.372}, "sites": [["Cs", "8j", 0.2462, 0.3227, 0], ["Mg", "4a", 0, 0, 0.25], ["Zn", "4b", 0.5, 0, 0.25], ["As", "8j", 0.2393, 0.5828, 0]], "relaxed_in": "r²SCAN+rVV10", "before_relaxation": {"source": "a calculated one from the Alexandria database", "space_group": "Ibam", "cell": {"a": 6.417, "b": 18.213, "c": 6.461}, "sites": [["Cs", "8j", 0.2461, 0.3317, 0], ["Mg", "4a", 0, 0, 0.25], ["Zn", "4b", 0.5, 0, 0.25], ["As", "8j", 0.2401, 0.5796, 0]]}}, "notes_on_the_results": {"notes": ["Through its 4 As, Mg shares edges with 2 Mg and 2 Zn, and corners with 4 Zn. Through its 4 As, Zn shares edges with 2 Mg and 2 Zn, and corners with 4 Mg. That count leaves out Cs.", "The crystal's strongest bonds, judged by their lengths, formed layers before its relaxation, and now form a three-dimensional network. A bond that joins them, Cs–As, has shortened from 4.59 to 4.12 Å.", "No moments survive from a start with parallel spins.", "The band gap is indirect, from the zone-boundary point k = (0, 1, 0) to Γ. The least direct gap lies at Γ. Here k is in the reciprocal axes of the conventional cell.", "At its size, the gap in r²SCAN+rVV10 is typically 20 to 40% too narrow, by our tests, and can be under half the real one."], "on_the_method": {"known_error": "On compounds with a large volume per atom in our tests, it missed measured formation enthalpies by 0.06 eV per atom and volumes by 1.7% on average. Its competing phases and elements may have used any of our builds. Put on one zero, their energies agreed within 0.13 meV per atom in nine of ten, but about one magnetic run in fifty ended in another state."}}, "run_times": {"relaxation_and_ground_state": ["The learned potential PET-MAD, first guess at the structure, which DFT may not use (12 atoms): 11 s on 4 vCPUs (AMD EPYC).", "r²SCAN+rVV10 single point, 2 runs (12 atoms): 20 s (120 k-points) and 30 s (32 k-points, spin-polarised) on 4 vCPUs (Intel Xeon).", "r²SCAN+rVV10 single point (12 atoms, 192 k-points): 11 s on 16 vCPUs (Intel Xeon).", "r²SCAN+rVV10 relaxation (12 atoms, 64 k-points, 6 steps): 17 s on 16 vCPUs (Intel Xeon).", "r²SCAN+rVV10 single point with band energies (12 atoms, 64 k-points, bands at 93 k-points): 13 s on 16 vCPUs (Intel Xeon).", "r²SCAN+rVV10 single point with band energies (12 atoms, 64 k-points, bands at 8 k-points): 16 s on 4 vCPUs (Intel Xeon).", "Together these used 16 vCPU-minutes."]}}